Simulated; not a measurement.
{"material": "GaN with Ca on 4.17% of the cation sites and Sn on 4.17% of the cation sites, stress-free", "series": ["GaN with 2 Ca on cation sites and 2 X on cation sites, in a cell of 48 formula units, stress-free: the element X changes", "GaN with 2 X on cation sites and 2 Sn on cation sites, in a cell of 48 formula units, stress-free: the element X changes", "GaN with n Ca on cation sites and n Sn on cation sites, in a cell of 48 formula units, stress-free: the number n changes"], "method": "Plane-wave PAW DFT in our DFT code, with static nuclei, in a neutral periodic cell of 48 formula units, Ga44Ca2Sn2N48. Structures were searched with the learned potential PET-MAD, which also proposed the steps, and relaxed on r²SCAN+rVV10's forces at the k-point (¼, ¼, ¼). Values in r²SCAN, PBEsol and LDA are each relaxed again in that functional, on its own lattice, and HSE06's are single points on the r²SCAN+rVV10 structures. Energies, gaps and charges are taken on four k-points that include Γ, after a search for lower electronic states, which also tries spin in the main method, and in the others if the gap is narrow. A gap is between the last filled and the first empty level there, a defect's included. The smooth cutoff is centred at 570 eV, or 510 eV in HSE06. The cell's size and c/a are free, and it keeps its hexagonal or cubic shape. The cations are in one fixed quasi-random arrangement. Coordinations are Hoppe's effective ones, with their weighted bond lengths. The layered structure is the wurtzite's own cell, relaxed with each column's mean buckling held at zero, so it needn't be a minimum. Rock salt and zinc blende have a quasi-random arrangement of their own. Two cells' levels are lined up by the mean electrostatic potential at their N atoms. There is no vibrational, surface or interface energy.", "known_errors": ["The checks against measurements give mean differences, for r²SCAN+rVV10 unless another method is named. Our marks were set beforehand. A value's is in brackets, and changes between compositions or stresses have to be within 50% of their size, with 80% going the right way.", "The lattice constant a, against AlScN and GaScN films: 0.8% off on 13 values (mark 1%); the changes are 31% off; 9 of 9 go the right way. This met our marks.", "The ratio c/a, against AlScN, AlBN, GaScN and ZnMgO films: 0.9% off on 20 values (mark 1.5%); the changes are 33% off; 12 of 12 go the right way. This met our marks.", "The HSE06 gap, against AlScN, AlBN, AlYN and ZnMgO films: 12% off on 13 values (mark 10%); the changes are 39% off; 7 of 8 go the right way. This missed our marks.", "The dopant's share past which rock salt is lower than wurtzite, against where it first appears in films: 33% off on 4 values (mark 25%). This missed our marks. It's 49% against 35 to 40% in AlScN, 37% against 58% in ZnMgO, and 19% against 30% in AlCrN.", "Other dopants weren't checked, nor the effects of vacancies or strain.", "VASP's r²SCAN+rVV10 differs by 1% on 7 energies (of 339 meV per formula unit on average).", "In undoped crystals, on 33 energies (of 350 meV per formula unit on average), the differences from the RPA are 3% for r²SCAN+rVV10, 5% for r²SCAN, 9% for PBEsol, 6% for LDA and 4% for HSE06.", "A doped cell's stress-free phases are searched twice, the second time harder. So a lower form may remain.", "Another quasi-random arrangement of the dopants changed 36 energies between phases by 5% on average, and 27 meV per formula unit at most."], "energy_over_the_wurtzite_phase_meV_per_formula_unit": {"layered hexagonal (held flat)": {"r²SCAN+rVV10": 441.2, "r²SCAN": 447.8, "PBEsol": 419.7, "LDA": 435.0, "HSE06": 445.1, "methods_agree_on_the_sign": "yes"}, "rock salt": {"r²SCAN+rVV10": 781.3, "r²SCAN": 836.8, "PBEsol": 750.2, "LDA": 764.7, "HSE06": 851.0, "methods_agree_on_the_sign": "yes"}, "zinc blende": {"r²SCAN+rVV10": 28.6, "r²SCAN": 28.8, "PBEsol": 25.3, "LDA": 25.0, "HSE06": 33.7, "methods_agree_on_the_sign": "yes"}}, "lowest_of_these": {"r²SCAN+rVV10": "wurtzite", "r²SCAN": "wurtzite", "PBEsol": "wurtzite", "LDA": "wurtzite", "HSE06": "wurtzite"}, "changes": {"from": "GaN, stress-free", "the layered hexagonal (held flat) phase's energy over the wurtzite phase's, in meV per formula unit": {"r²SCAN+rVV10": -49.0, "r²SCAN": -47.6, "PBEsol": -48.4, "LDA": -52.0, "HSE06": -44.6, "methods_agree_on_the_sign": "yes"}, "the rock salt phase's energy over the wurtzite phase's, in meV per formula unit": {"r²SCAN+rVV10": -110.0, "r²SCAN": -110.3, "PBEsol": -110.3, "LDA": -115.9, "HSE06": -104.1, "methods_agree_on_the_sign": "yes"}, "the zinc blende phase's energy over the wurtzite phase's, in meV per formula unit": {"r²SCAN+rVV10": 14.9, "r²SCAN": 14.8, "PBEsol": 13.7, "LDA": 14.2, "HSE06": 14.8, "methods_agree_on_the_sign": "yes"}, "the wurtzite phase's gap, in eV": {"r²SCAN+rVV10": -0.35, "r²SCAN": -0.35, "PBEsol": -0.33, "LDA": -0.36, "HSE06": -0.34, "methods_agree_on_the_sign": "yes"}, "the wurtzite phase's last filled and first empty levels, in eV": {"HSE06": [0.0, -0.35]}}, "phases": {"wurtzite": {"search": "PET-MAD relaxed 51 starts, of which 51 kept this phase, and r²SCAN+rVV10 refined 2.", "r²SCAN+rVV10": {"a_A": 3.214, "c_A": 5.218, "c_over_a": 1.624, "mean_u": 0.3776, "least_and_most_buckling_of_a_column_A": [0.49, 0.69], "volume_per_cation_site_A3": 23.33, "by_element": {"Ga": {"coordination": 4.0, "bond_A": 1.949, "bader_charge_e": 1.66}, "Ca": {"coordination": 4.0, "bond_A": 2.238, "bader_charge_e": 1.44}, "Sn": {"coordination": 4.0, "bond_A": 2.05, "bader_charge_e": 2.04}, "N": {"coordination": 3.9, "bond_A": 1.956, "bader_charge_e": -1.67}}}, "r²SCAN": {"a_A": 3.221, "c_A": 5.229}, "PBEsol": {"a_A": 3.219, "c_A": 5.228}, "LDA": {"a_A": 3.189, "c_A": 5.182}, "gap_eV": {"r²SCAN+rVV10": 2.02, "r²SCAN": 2.01, "PBEsol": 1.56, "LDA": 1.77, "HSE06": 2.92}}, "layered hexagonal (held flat)": {"r²SCAN+rVV10": {"a_A": 3.347, "c_A": 4.7, "c_over_a": 1.404, "mean_u": 0.5, "least_and_most_buckling_of_a_column_A": [0.0, 0.0], "volume_per_cation_site_A3": 22.8, "by_element": {"Ga": {"coordination": 3.6, "bond_A": 1.948, "bader_charge_e": 1.7}, "Ca": {"coordination": 4.6, "bond_A": 2.251, "bader_charge_e": 1.42}, "Sn": {"coordination": 4.6, "bond_A": 2.095, "bader_charge_e": 2.15}, "N": {"coordination": 3.5, "bond_A": 1.957, "bader_charge_e": -1.7}}}, "r²SCAN": {"a_A": 3.347, "c_A": 4.744}, "PBEsol": {"a_A": 3.353, "c_A": 4.712}, "LDA": {"a_A": 3.324, "c_A": 4.663}, "gap_eV": {"r²SCAN+rVV10": 1.62, "r²SCAN": 1.59, "PBEsol": 1.16, "LDA": 1.41, "HSE06": 2.44}, "last_filled_and_first_empty_levels'_shifts_from_the_wurtzite_phase_eV": {"HSE06": [0.48, 0.0]}}, "rock salt": {"search": "PET-MAD relaxed 51 starts, of which 51 kept this phase, and r²SCAN+rVV10 refined 2.", "r²SCAN+rVV10": {"a_A": 4.258, "volume_per_cation_site_A3": 19.3, "by_element": {"Ga": {"coordination": 5.9, "bond_A": 2.113, "bader_charge_e": 1.74}, "Sn": {"coordination": 6.0, "bond_A": 2.161, "bader_charge_e": 2.23}, "Ca": {"coordination": 6.0, "bond_A": 2.303, "bader_charge_e": 1.43}, "N": {"coordination": 5.8, "bond_A": 2.12, "bader_charge_e": -1.75}}}, "r²SCAN": {"a_A": 4.267}, "PBEsol": {"a_A": 4.268}, "LDA": {"a_A": 4.229}, "gap_eV": {"r²SCAN+rVV10": 0.93, "r²SCAN": 0.9, "PBEsol": 0.33, "LDA": 0.37, "HSE06": 1.67}, "last_filled_and_first_empty_levels'_shifts_from_the_wurtzite_phase_eV": {"HSE06": [0.14, -1.11]}}, "zinc blende": {"search": "PET-MAD relaxed 51 starts, of which 51 kept this phase, and r²SCAN+rVV10 refined 2.", "r²SCAN+rVV10": {"a_A": 4.538, "volume_per_cation_site_A3": 23.36, "by_element": {"Ga": {"coordination": 4.0, "bond_A": 1.949, "bader_charge_e": 1.65}, "Sn": {"coordination": 4.0, "bond_A": 2.054, "bader_charge_e": 2.01}, "Ca": {"coordination": 4.0, "bond_A": 2.223, "bader_charge_e": 1.43}, "N": {"coordination": 3.9, "bond_A": 1.956, "bader_charge_e": -1.65}}}, "r²SCAN": {"a_A": 4.548}, "PBEsol": {"a_A": 4.546}, "LDA": {"a_A": 4.504}, "gap_eV": {"r²SCAN+rVV10": 1.36, "r²SCAN": 1.36, "PBEsol": 0.95, "LDA": 1.15, "HSE06": 2.26}, "last_filled_and_first_empty_levels'_shifts_from_the_wurtzite_phase_eV": {"HSE06": [0.44, -0.22]}}}, "r²SCAN+rVV10_structure_of_the_wurtzite_phase": {"cell_A": [[9.641, 0.0, 0.0], [0.0, 11.133, 0.0], [0.0, 0.0, 10.436]], "fractional_positions": {"Ga": "0.9991 0.0017 0.0002; 0.1655 0.2503 0.9982; 0.0005 0.1670 0.2497; 0.1621 0.4153 0.2462; 0.9989 0.9993 0.4997; 0.1638 0.2512 0.5000; 0.9997 0.1672 0.7489; 0.1622 0.4166 0.7524; 0.9988 0.5000 0.9992; 0.1648 0.7497 0.9998; 0.0034 0.6658 0.2518; 0.1625 0.9163 0.2485; 0.9933 0.4998 0.5031; 0.1596 0.7531 0.5012; 0.0001 0.6652 0.7495; 0.1632 0.9166 0.7556; 0.3324 0.0001 0.9994; 0.5009 0.2486 0.0038; 0.3307 0.1710 0.2471; 0.5005 0.4119 0.2456; 0.5022 0.2453 0.4966; 0.3326 0.1607 0.7529; 0.3326 0.5004 0.0051; 0.4988 0.7503 0.9944; 0.3287 0.6702 0.2476; 0.5016 0.9203 0.2479; 0.5039 0.7536 0.5047; 0.3285 0.6716 0.7512; 0.4997 0.9171 0.7543; 0.6681 0.0004 0.9993; 0.8330 0.2488 0.9983; 0.6688 0.1648 0.2498; 0.8374 0.4120 0.2505; 0.6705 0.9974 0.4999; 0.8333 0.2473 0.5005; 0.6662 0.1602 0.7472; 0.8357 0.4162 0.7502; 0.6679 0.4983 0.9998; 0.8361 0.7521 0.9954; 0.8362 0.9219 0.2516; 0.6769 0.4991 0.5038; 0.8374 0.7535 0.5039; 0.6714 0.6686 0.7498; 0.8360 0.9179 0.7501", "Ca": "0.3352 0.0046 0.4979; 0.5017 0.4107 0.7514", "Sn": "0.3303 0.5010 0.4953; 0.6674 0.6692 0.2506", "N": "0.9993 0.0028 0.1866; 0.1633 0.2514 0.1846; 0.9997 0.1661 0.4381; 0.1530 0.4167 0.4339; 0.0004 0.0018 0.6886; 0.1672 0.2505 0.6891; 0.9996 0.1671 0.9368; 0.1663 0.4178 0.9405; 0.9980 0.5011 0.1872; 0.1647 0.7493 0.1865; 0.9969 0.6633 0.4393; 0.1461 0.9075 0.4298; 0.9997 0.4989 0.6896; 0.1625 0.7525 0.6892; 0.9996 0.6657 0.9376; 0.1634 0.9157 0.9442; 0.3319 0.0010 0.1912; 0.5028 0.2464 0.1904; 0.3304 0.1948 0.4265; 0.5117 0.4170 0.4381; 0.3299 0.9942 0.7129; 0.4987 0.2227 0.6774; 0.3331 0.1683 0.9423; 0.4991 0.4169 0.9655; 0.3315 0.5011 0.1968; 0.4927 0.7528 0.1827; 0.3335 0.6775 0.4356; 0.5233 0.9057 0.4285; 0.3126 0.5111 0.6878; 0.5002 0.7491 0.6917; 0.3317 0.6666 0.9394; 0.5017 0.9167 0.9427; 0.6694 0.9999 0.1860; 0.8340 0.2486 0.1868; 0.6696 0.1638 0.4364; 0.8348 0.4126 0.4368; 0.6690 0.9941 0.6885; 0.8320 0.2492 0.6884; 0.6664 0.1663 0.9368; 0.8335 0.4156 0.9388; 0.6706 0.4944 0.1897; 0.8421 0.7552 0.1855; 0.6703 0.6657 0.4468; 0.8349 0.9166 0.4383; 0.6881 0.5105 0.6840; 0.8372 0.7531 0.6903; 0.6681 0.6667 0.9410; 0.8342 0.9177 0.9379"}}, "run_times": ["one phase's search with PET-MAD, and its r²SCAN+rVV10 relaxations in our DFT code, 6 runs (96 atoms): 103 to 220 s each on 8 vCPUs (AMD EPYC 9755, Intel Xeon).", "one route's r²SCAN+rVV10 relaxations and elastic bands in our DFT code, with starts and steps from PET-MAD (96 atoms): 701 s on 8 vCPUs (AMD EPYC 9755).", "r²SCAN+rVV10 single points in our DFT code, with a search for lower electronic states and Bader charges (96 atoms): 673 s on 8 vCPUs (AMD EPYC 9755).", "the phases, bands and saddle relaxed again in r²SCAN, in our DFT code, with steps from PET-MAD (96 atoms): 856 s on 8 vCPUs (AMD EPYC 9755).", "r²SCAN single points in our DFT code, with a search for lower electronic states (96 atoms): 157 s on 8 vCPUs (AMD EPYC 9755).", "the phases, bands and saddle relaxed again in PBEsol, in our DFT code, with steps from PET-MAD (96 atoms): 601 s on 8 vCPUs (AMD EPYC 9755).", "PBEsol single points in our DFT code, with a search for lower electronic states (96 atoms): 235 s on 8 vCPUs (AMD EPYC 9755).", "the phases, bands and saddle relaxed again in LDA, in our DFT code, with steps from PET-MAD (96 atoms): 461 s on 8 vCPUs (AMD EPYC 9755).", "LDA single points in our DFT code, with a search for lower electronic states (96 atoms): 171 s on 8 vCPUs (AMD EPYC 9755).", "HSE06 single points in our DFT code, with a search for lower electronic states (96 atoms): 59 s on one H100."]}